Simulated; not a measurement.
{"formula": "Ba2CaCr2O6", "space_group": "I4/mmm", "property": "dielectric response", "method": {"name": "r²SCAN+U (U = 1 eV on Cr) finite displacements for the vibrations and the Born charges, by forces and Berry phases, and HSE06 perturbation theory for the electronic permittivity, at 0 K, in its magnetic order", "program": "dft", "known_error": "In our tests of this method on magnetic insulators in which HSE06 gave a value, most of them with a U, the electronic permittivity was typically 5% from the measured one (12 crystals, whose mean errors reached 10%), and the static one typically 7% (15, many measured at room temperature, whose mean errors reached 21%)."}, "notes": ["Perturbation theory here doesn't take r²SCAN with spin, so the electronic permittivity is HSE06's, on the same structure.", "The indices and the reflectance, at normal incidence, hold well below the gap and above the vibrations, and the polarisability is by Clausius and Mossotti's relation. A single permittivity is a mean over directions, and the single index and the reflectance follow from the mean electronic permittivity. The principal indices are listed lowest first, and the birefringence is their spread.", "Tensors have x along a and y in the plane of a and b, and a Born tensor is that of the atom at its site's listed position, with a row for each direction of the field. An element's sites are numbered in the structure's order.", "The listed frequencies are harmonic, at Γ and transverse, with each degenerate set given once. Stability away from Γ wasn't calculated.", "The remaining notes are on the crystal's structure and ground state.", "In our tests on oxides, the gap in r²SCAN with a U missed measured ones by 0.5 eV on average, and was about as often too wide as too narrow.", "r²SCAN+U can choose the wrong magnetic order, or give one to a crystal that really has none."], "caution": "Some of these results are doubtful; see the notes after them.", "values": {"static_permittivity": 17.0, "electronic_permittivity": 4.36, "ionic_permittivity": 12.6, "refractive_index": 2.09, "principal_refractive_indices": [1.963, 2.148, 2.148], "birefringence": 0.185, "reflectance_below_the_gap": 0.124, "electronic_polarisability_Å3_per_formula_unit": 19.6, "static_permittivity_tensor": [[19.4, 0, 0], [0, 19.4, 0], [0, 0, 12.2]], "electronic_permittivity_tensor": [[4.61, 0, 0], [0, 4.61, 0], [0, 0, 3.85]], "born_charges_e": [{"site": "Ba", "mean": 2.71, "tensor": [[2.74, 0, 0], [0, 2.74, 0], [0, 0, 2.64]]}, {"site": "Ca", "mean": 2.58, "tensor": [[2.34, 0, 0], [0, 2.34, 0], [0, 0, 3.06]]}, {"site": "Cr", "mean": 3.45, "tensor": [[4.46, 0, 0], [0, 4.46, 0], [0, 0, 1.44]]}, {"site": "O1", "mean": -2.34, "tensor": [[-2.27, 0, 0], [0, -2.27, 0], [0, 0, -2.47]]}, {"site": "O2", "mean": -2.55, "tensor": [[-4.27, 0, 0], [0, -1.83, 0], [0, 0, -1.57]]}], "infrared_active_frequencies_cm-1": [126, 153, 217, 249, 254, 331, 421, 469, 586], "permittivity_that_each_adds": [0.44, 1.96, 3.04, 1.29, 0.32, 3.91, 0.31, 1.19, 0.2], "other_optical_frequencies_cm-1": [64, 128, 160, 210, 248, 259, 333, 334, 436, 458, 615], "highest_polar_longitudinal_frequency_cm-1": 663}, "structure": {"cell": {"a": 3.926, "c": 20.15}, "sites": [["Ba", "4e", 0, 0, 0.1776], ["Ca", "2a", 0, 0, 0], ["Cr", "4e", 0, 0, 0.4081], ["O", "4e", 0, 0, 0.3141], ["O", "8g", 0, 0.5, 0.0758]], "relaxed_in": "r²SCAN+U (U = 1 eV on Cr)", "starting_structure": "a calculated one from the Open Quantum Materials Database"}, "ground_state": {"method": "r²SCAN+U", "program": "dft", "energy_above_hull_meV_per_atom": 39, "magnetic_order": "antiferromagnetic"}, "notes_on_the_results": {"notes": ["Of the 12.6 that the ions add to the mean permittivity, 3.91 comes from the vibration at 331 cm⁻¹ (kinetic energy 68% O and 32% Cr), 3.04 from that at 217 cm⁻¹ (49% Ca, 33% O and 12% Cr) and 1.96 from that at 153 cm⁻¹ (42% Ba, 30% O and 28% Cr). The lowest vibration that adds 0.1 or more is at 126 cm⁻¹ (41% Ba, 29% Ca, 17% Cr and 13% O), and adds 0.44. The polar vibrations' mean frequency, weighted by what each adds and taken over inverse squares, is 227 cm⁻¹.", "The lowest optical vibration's kinetic energy is 67% Ba, 17% Cr and 16% O, and the highest one's 75% O and 24% Cr.", "Where the gap without exact exchange is narrow or closed, as it is here, HSE06's electronic permittivity can be far off.", "The structure's symmetry forbids piezoelectricity.", "For comparison, the crystal was relaxed again and calculated wholly in PBEsol, with a U of 2.8 eV on Cr. Its volume there is 2.1% smaller. Its gap on the k-mesh is then 0.50 eV. That gives a mean electronic permittivity of 6.65 and a static one of 22.5, with the lowest vibration at 65 cm⁻¹. That relaxation, and any run in PBEsol with phonons or Berry phases, count in this record's times, but not in its values."]}, "run_times": {"this_property": ["r²SCAN+U finite-difference Γ-point phonons with their ground state (11 atoms, 144 k-points, spin-polarised): 3.8 min on 16 vCPUs (Intel Xeon).", "r²SCAN+U single point with Berry-phase polarisation, 15 runs (11 atoms, 10×10×10 k-mesh, spin-polarised): 24 to 98 s each on 16 vCPUs (Intel Xeon), summing to 12 min.", "HSE06 single point (11 atoms, 64 k-points, spin-polarised): 22 s on 16 vCPUs (Intel Xeon).", "HSE06 DFPT permittivity and Born charges with their ground state (11 atoms, 64 k-points, spin-polarised): 9.3 min on 32 vCPUs (Intel Xeon).", "PBEsol+U single point, 3 runs (11 atoms, spin-polarised): from 10 s (64 k-points) to 26 s (392 k-points) on 4 vCPUs (Intel Xeon), summing to 56 s.", "PBEsol+U relaxation (11 atoms, 128 k-points, spin-polarised, 6 steps): 24 s on 4 vCPUs (Intel Xeon).", "PBEsol+U single point with band energies, 2 runs (11 atoms, 256 k-points, spin-polarised): 25 s (bands at 4 k-points) and 47 s (bands at 87 k-points) on 4 vCPUs (Intel Xeon).", "PBEsol+U DFPT Γ-point phonons, permittivity and Born charges with their ground state (11 atoms, 256 k-points, 1,728-point k-mesh for the density and further k-points of its own for the field's response, spin-polarised): 99 s on 32 vCPUs (Intel Xeon).", "Together these used 10 vCPU-hours."]}}